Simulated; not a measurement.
{"formula": "BiIn2Se4", "space_group": "P4/nnc", "property": "lattice thermal conductivity", "of": {"temperature_K": 600}, "method": {"name": "the phonons' Boltzmann equation with three-phonon, four-phonon and isotope scattering, and wave-like tunnelling between branches, on forces from r²SCAN+rVV10", "program": "The DFT code, phono3py 4.13 and FourPhonon 1.3, with our own scripts for the force constants", "known_error": "In our test of r²SCAN near 300 K on 7 crystals with such strongly damped phonons, it was typically a factor of 1.4 from the measured value, and mostly too low."}, "notes": ["The crystal is taken as perfectly ordered, and any mixing of its elements on one kind of site, as in a solid solution, would usually lower the conductivity, and greatly if their masses differ widely.", "The conductivity is a mean over directions, for the perfect lattice as it is at 0 K, whether or not that survives to this temperature.", "The force constants were fitted to the forces in 50 randomly displaced supercells, with Born charges found by perturbation theory with r²SCAN.", "The strongest bonds set the cubic forces' share, which says little of a loosely held atom.", "The carriers' medians are weighted by the heat that each mode carries, and that of the free path needn't be the product of the other two. These medians follow whichever modes still carry the heat, so more scattering can raise them.", "Branches are counted from the lowest at each wavevector.", "The phonons' mesh has 245 wavevectors, and a listed mode's share of the heat is that of all its equivalent wavevectors together. The modes nearest Γ also stand for the longer waves that the mesh misses, so their shares, and those of the lowest frequencies, depend on the mesh. The four-phonon rates are sampled at random, so the lifetime and share of a mode that is scattered mostly that way can be far off.", "Tunnelling between branches is in the conductivity, and is left out of the shares of the heat and of the medians.", "An element's sites are numbered in the order in which the structure lists them.", "Wavevectors q are in the reciprocal axes of the conventional cell.", "The vibrations are calculated without spin–orbit coupling, which can shift them with such heavy atoms.", "The remaining notes are on the crystal's structure and ground state.", "Without spin–orbit coupling, the gap in r²SCAN+rVV10 of a compound of Pb, Bi or Po can be far wider than the real one, as it is in PbTe and Bi₂Te₃.", "With spin–orbit coupling a gap in r²SCAN+rVV10 is usually too narrow, so it needn't be nearer the real one than the gap without."], "caution": "Some of these results are doubtful; see the notes after them.", "values": {"conductivity_W_per_m_K": 0.94, "conductivity_by_axis_W_per_m_K": {"a": 0.75, "b": 0.75, "c": 1.3}, "isotopically_pure_conductivity_W_per_m_K": 0.94, "conductivity_in_100_nm_grains_W_per_m_K": 0.74, "conductivity_by_axis_within_one_100_nm_grain_W_per_m_K": {"a": 0.59, "b": 0.59, "c": 1.1}, "frequency_below_which_heat_is_carried_in_100_nm_grains_cm-1": {"50%": 29, "90%": 96}, "percent_of_heat_by_the_lowest_three_branches_in_100_nm_grains": 49, "lattice_thermal_diffusivity_mm2_per_s": 0.69, "isochoric_heat_capacity_MJ_per_m3_K": 1.37, "heat_carriers": {"median_free_path_nm": 21, "median_speed_km_per_s": 1.4, "median_lifetime_ps": 16, "percent_of_heat_capacity_that_carries_half_the_heat": 0.84}, "frequency_below_which_heat_is_carried_cm-1": {"50%": 23, "90%": 78}, "percent_of_heat_by_frequency_cm-1": {"0 to 20": 40, "20 to 40": 31, "40 to 60": 8, "60 to 80": 11, "80 to 100": 3, "100 to 120": 1, "120 to 140": 2, "over 140": 4}, "percent_of_heat_by_branch": {"1": 18, "2": 21, "3": 21, "4": 4, "5": 5, "6": 1, "7 to 84": 30}, "modes_that_carry_the_most_heat": [{"branch": 3, "at": "q = (1/7, 0, 0)", "equivalent_wavevectors": 4, "frequency_cm-1": 16, "speed_km_per_s": 2.5, "lifetime_ps": 34, "percent_of_heat": 4.5}, {"branch": 2, "at": "q = (1/7, 0, 1/5)", "equivalent_wavevectors": 8, "frequency_cm-1": 15, "speed_km_per_s": 1.8, "lifetime_ps": 42, "percent_of_heat": 4.5}, {"branch": 3, "at": "q = (0, 0, 1/5)", "equivalent_wavevectors": 2, "frequency_cm-1": 17, "speed_km_per_s": 3.2, "lifetime_ps": 52, "percent_of_heat": 4.2}, {"branch": 3, "at": "q = (1/7, 0, 1/5)", "equivalent_wavevectors": 8, "frequency_cm-1": 20, "speed_km_per_s": 2.3, "lifetime_ps": 22, "percent_of_heat": 3.8}, {"branch": 1, "at": "q = (1/7, 0, 0)", "equivalent_wavevectors": 4, "frequency_cm-1": 8, "speed_km_per_s": 1.4, "lifetime_ps": 82, "percent_of_heat": 3.2}, {"branch": 2, "at": "q = (1/7, 1/7, 1/5)", "equivalent_wavevectors": 8, "frequency_cm-1": 17, "speed_km_per_s": 1.7, "lifetime_ps": 36, "percent_of_heat": 3.0}, {"branch": 3, "at": "q = (1/7, 1/7, 1/5)", "equivalent_wavevectors": 8, "frequency_cm-1": 23, "speed_km_per_s": 2.0, "lifetime_ps": 20, "percent_of_heat": 2.5}, {"branch": 3, "at": "q = (1/7, 1/7, 0)", "equivalent_wavevectors": 4, "frequency_cm-1": 21, "speed_km_per_s": 2.2, "lifetime_ps": 24, "percent_of_heat": 2.0}], "heat_capacity_weighted_anharmonic_linewidth_percent_of_frequency": 4.3, "cubic_forces_at_classical_thermal_displacements_percent_of_harmonic": 27, "four_phonon_percent_of_heat_carrying_phonons_scattering": 17, "tunnelling_percent_of_conductivity": 17}, "structure": {"origin_choice": 2, "cell": {"a": 7.837, "c": 13.611}, "sites": [["Bi", "4e", 0.25, 0.25, 0.1322], ["In", "4c", 0.25, 0.75, 0.75], ["In", "4d", 0.25, 0.75, 0], ["Se", "16k", 0.064, 0.5789, 0.1257]], "relaxed_in": "r²SCAN+rVV10", "starting_structure": "a guess, made by putting other elements into another crystal's structure, and relaxing or resizing it with learned potentials"}, "ground_state": {"method": "r²SCAN+rVV10", "program": "dft", "energy_above_hull_meV_per_atom": 0, "magnetic_order": "none"}, "notes_on_the_results": {"notes": ["The conductivity would be 20% higher without four-phonon scattering, and unchanged in the relaxation-time approximation.", "Our own correction for the longest sound waves, which phono3py's mesh samples poorly, gives 11% of the conductivity.", "The grains' walls are taken to scatter every phonon. The conductivity in grains includes 0.16 W/(m K) of tunnelling, which was calculated again with the walls' scattering added to the modes' widths. The values by axis within one grain include tunnelling.", "Tunnelling isn't calculated again for the mean values without four-phonon scattering and with one isotope of each element, but is held at 0.16 W/(m K).", "By the fitted force constants, the lowest optical mode at Γ is 24 cm⁻¹, moving the atoms mostly perpendicular to c, with 38% of its kinetic energy on Bi, 36% on Se and 26% on In (23% on In1); and the lowest mode of the waves that double the cell, at Z, is 16 cm⁻¹, moving the atoms mostly perpendicular to c, with 40% of its kinetic energy on Se, 30% on Bi and 30% on In (17% on In1 and 13% on In2). Under 40 cm⁻¹ the fit can be off by tens of cm⁻¹, and can hide a weak instability. A mode can be low because its atoms are heavy, so these shares needn't show which atom is held most loosely.", "At 600 K its phonons are strongly damped. Heat then also shifts their frequencies, which is left out, and can change the value by a third or more.", "A separate calculation of its harmonic spectrum, by frozen waves, found no imaginary mode at its own wavevectors.", "The remaining notes are on the crystal's structure and ground state.", "The ground state's band edges weren't searched for again with spin–orbit coupling, so its gap with that may be too wide."]}, "run_times": {"this_property": ["Drawing of randomly displaced supercells: 2 s on 4 vCPUs (AMD EPYC).", "r²SCAN+rVV10 single point, 54 runs: from 14 s (84 atoms, 2 k-points) to 2.5 min (140 atoms, 2×2×2 k-mesh) on 16 vCPUs (AMD EPYC), summing to 40 min.", "r²SCAN DFPT permittivity and Born charges with their ground state (28 atoms, 16 k-points, further k-points of its own for the field's response): 43 s on 16 vCPUs (AMD EPYC).", "phono3py and FourPhonon, phonon Boltzmann transport with three-phonon scattering and randomly sampled four-phonon processes, after a fit of force constants to given forces (28 atoms, 245 three-phonon q-points): 6.2 min on 16 vCPUs (AMD EPYC).", "Together these used 13 vCPU-hours."]}}